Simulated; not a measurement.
{"material": "amorphous Zn₇₃Si₂₇ oxide", "nominal_atomic_percent": {"O": 55.95, "Si": 11.89, "Zn": 32.16}, "how_its_cells_were_made": "The learned potential PET-MAD-S 1.6 cooled 6 melts of about 101 atoms (starting temperature 3200 to 3700 K) at 69 to 82 K/ps, with its pressure corrected to DFT's, to 45% of their starting temperature, and then to 300 K in a few ps. VASP, in r²SCAN+rVV10 without spin, then relaxed each glass's atoms and volume at 0 K. Springs kept the hot anions from pairing. So fast a quench leaves more disorder than a real glass has, and the composition may really crystallise or unmix.", "cell": "Number 4 of 6. One cell's values scatter about the glass's.", "atoms_in_the_cell": {"O": 56, "Si": 12, "Zn": 32}, "structure": {"method": "A learned potential's quench, last relaxed in r²SCAN+rVV10 by our DFT code.", "cubic_cell_side_angstrom": 10.788, "positions_angstrom": {"O": [[4.96, 0.84, 7.3], [1.41, 1.07, 0.79], [2.88, 1.48, 8.97], [9.62, 8.64, 8.74], [6.84, 9.71, 9.06], [10.24, 1.34, 5.56], [8.9, 7.65, 2.84], [9.32, 1.98, 0.4], [4.04, 0.15, 1.28], [3.74, 8.25, 2.81], [8.42, 6.16, 5.98], [3.29, 5.78, 10.46], [1.71, 6.55, 2.24], [7.83, 0.79, 3.33], [7.9, 7.45, 0.46], [6.48, 8.65, 2.43], [0.07, 5.91, 7.16], [1.35, 9.25, 2.57], [1.88, 7.85, 8.34], [10.27, 5.19, 2.41], [2.84, 10.22, 7.27], [3.62, 4.2, 8.42], [7.11, 2.35, 9.02], [0.44, 9.53, 6.97], [5.81, 6.91, 4.97], [5.68, 4.32, 6.7], [1.19, 4.64, 4.35], [8.72, 4.86, 8.32], [2.18, 0.37, 4.45], [3.04, 2.51, 2.71], [7.12, 0.32, 6.2], [7.06, 4.13, 3.73], [5.18, 1.48, 4.73], [9.31, 0.41, 8.1], [8.66, 9.78, 1.14], [4.83, 7.95, 8.16], [2.45, 8.19, 5.74], [3.13, 3.15, 6.24], [0.27, 2.8, 8.58], [3.46, 5.8, 6.31], [10.6, 6.16, 10.33], [4.92, 9.68, 5.4], [6.29, 2.84, 1.67], [5.74, 5.03, 9.73], [9.69, 9.45, 4.76], [0.23, 7.0, 4.36], [5.82, 5.67, 1.92], [0.81, 3.87, 0.29], [10.59, 2.03, 2.93], [4.01, 3.27, 0.11], [4.27, 10.18, 9.42], [8.04, 4.5, 1.08], [5.28, 8.2, 10.66], [2.47, 8.4, 0.4], [0.67, 10.46, 9.46], [9.54, 3.78, 6.08]], "Si": [[2.33, 8.11, 1.98], [6.78, 4.36, 2.13], [7.95, 8.47, 1.82], [4.2, 4.53, 9.93], [5.54, 0.32, 5.83], [3.72, 0.38, 8.23], [9.4, 5.19, 6.86], [4.05, 4.39, 6.82], [10.4, 10.02, 8.35], [0.63, 5.79, 3.37], [1.97, 8.89, 7.11], [5.41, 9.0, 9.24]], "Zn": [[9.84, 2.14, 7.24], [2.48, 10.44, 0.06], [0.13, 1.43, 10.14], [4.61, 7.63, 6.23], [7.3, 0.67, 8.15], [6.85, 4.1, 8.31], [9.1, 0.84, 1.97], [6.71, 5.3, 5.29], [10.52, 8.7, 3.2], [2.29, 2.81, 0.85], [5.06, 9.48, 1.51], [8.36, 9.07, 10.08], [4.57, 1.93, 1.57], [7.56, 2.68, 0.01], [2.07, 2.82, 7.93], [9.26, 6.09, 0.99], [10.37, 4.36, 9.49], [5.39, 7.13, 3.19], [3.3, 2.17, 4.57], [1.5, 5.66, 0.42], [6.18, 6.47, 0.15], [3.32, 7.5, 9.6], [0.06, 7.15, 8.71], [3.28, 9.56, 4.37], [10.62, 3.04, 4.57], [10.22, 3.37, 1.6], [9.09, 7.62, 5.01], [6.69, 2.18, 3.74], [1.6, 6.13, 5.85], [0.53, 10.61, 5.25], [8.62, 0.29, 4.98], [1.55, 1.02, 2.71]]}}, "density": {"method": "The volume that VASP's r²SCAN+rVV10 gave after the learned potential's quench.", "known_error": "It was 4% from the measured density (root mean square) in 45 oxide glasses and dense films.", "g_per_cm3": 4.4}, "thermal_conductivity": {"method": "Calculated by the harmonic theory of Allen and Feldman, in r²SCAN+rVV10 without spin, by our plane-wave PAW DFT code. That relaxed the cell's atoms again at its volume, to 0.003 eV/Å, and found its force constants by perturbation theory, at 500 eV and Γ. They were interpolated to 4×4×4 wavevectors, with the long-ranged forces of the Born charges. A mode's diffusivity sums its couplings to the others by the heat flux, and we gave that sum's delta function a Gaussian's standard deviation of 1.1 meV, which is four spacings of the lower half of the modes. The modes have Bose–Einstein statistics, and the structure is frozen at every temperature. Anharmonicity, the long free paths of sound waves, any electrons' heat and a film's interfaces are left out.", "known_error": "It usually reads low, and it failed its check on films. For about 55 bulk oxide glasses at room temperature, it gave a median 0.8 of the measured value, and 0.65 to 1.1 for eight in ten. About a quarter of those were measured as diffusivities, which we multiplied by our own heat capacities. For 19 oxide and nitride films the median was 0.8 too, but that range was 0.5 to 1.6, and it predicted the changes between one laboratory's films no better than assuming none. In–Zn and In–Ga–Zn oxides read 0.45 to 0.75, and no oxide of Hf or Zr could be checked. Other temperatures are nearly unchecked, and the cold values can be much lower still, as Si₃N₄'s was at 100 K.", "at_300_k_w_per_m_k": 0.638, "along_x_y_and_z_at_300_k_w_per_m_k": [0.61, 0.652, 0.652], "by_temperature_w_per_m_k": {"100 K": 0.398, "150 K": 0.499, "200 K": 0.563, "250 K": 0.607, "300 K": 0.638, "400 K": 0.679, "500 K": 0.703, "600 K": 0.718}}, "dielectric_response": {"method": "Perturbation theory in r²SCAN+rVV10 by our DFT code, on a shifted 2×2×2 mesh, with the ions' part from the harmonic modes at Γ. One soft mode can dominate that part in a cell.", "known_error": "These weren't themselves checked against measurements. In 356 oxide cells both constants were a median 2% above those of a method in VASP, whose static constant erred by about 25% against measured oxides. That one was 1.6 to 1.8 times too high for five of nine films with much La or Zr, and only 0.4 to 0.6 of the four highest measured constants, those of Nb₂O₅, SrTa₂O₆, LaLuO₃ and a bismuth borate.", "electronic_dielectric_constant": 3.25, "static_dielectric_constant": 9.17, "mean_born_charges_e": {"O": -1.85, "Si": 3.1, "Zn": 2.07}}, "run_times": ["r²SCAN+rVV10 relaxation, perturbation theory with a field and Allen–Feldman sums in our DFT code (100 atoms): 394 s on 16 vCPUs (AMD EPYC)."]}